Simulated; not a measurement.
{"formula": "RhAl5", "space_group": "I4/mcm", "property": "electric field gradients and quadrupole couplings", "method": {"name": "r²SCAN", "program": "dft", "known_error": "In our tests on 74 crystals, 83 quadrupole couplings of various elements lay typically 10% from the measured ones, and within 25% four times in five, though small ones can be far off."}, "notes": ["The gradients are for atoms at rest. Vzz is the tensor's principal value of largest size. A coupling is the size of eQVzz/h, for the isotope's tabulated quadrupole moment Q (Stone, IAEA, INDC(NDS)-0833, 2021). A site's number counts its element's sites in the structure's order."], "caution": "Some of these results are doubtful; see the notes after them.", "structure": {"cell": {"a": 6.389, "c": 9.664}, "sites": [["Rh", "4a", 0, 0, 0.25], ["Al", "4c", 0, 0, 0], ["Al", "16l", 0.1534, 0.6534, 0.1444]], "relaxed_in": "r²SCAN", "starting_structure": "a calculated one, made by putting other elements into a structure from the Materials Project or the Crystallography Open Database and relaxing it with the learned potential PET-OMat"}, "values": {"sites": {"Rh": {"Vzz_1e21_V_per_m2": 2.36, "asymmetry": 0.0}, "Al1": {"Vzz_1e21_V_per_m2": -4.75, "asymmetry": 0.0, "Vzz_axis": "along c (towards a neighbouring Rh)", "isotope": "27Al", "quadrupole_coupling_size_MHz": 16.8, "highest_NQR_line_MHz": 5.05}, "Al2": {"Vzz_1e21_V_per_m2": 1.39, "asymmetry": 0.36, "Vzz_axis": "at 77° to its shortest bond (to Rh)", "isotope": "27Al", "quadrupole_coupling_size_MHz": 4.92, "highest_NQR_line_MHz": 1.44}}}, "ground_state": {"method": "r²SCAN", "program": "dft", "energy_above_hull_meV_per_atom": 13, "magnetic_order": "none"}, "notes_on_the_results": {"notes": ["By Löwdin's projections, Al1's p orbital along the axis of Vzz holds 0.83 electrons, and the two across it 0.64 each on average; Al2's p orbital along the axis of Vzz holds 0.65 electrons, and the two across it 0.74 each on average. These counts move charge from anions to cations, so they compare only between sites with like neighbours, and to about 0.03 electron. In our tests an imbalance of under 0.2 electron followed the gradient poorly.", "At Rh, a coarser mesh of k-points may change the gradient by up to a quarter, or by 0.04 × 10²¹ V/m² where it is small."]}, "run_times": {"this_property": ["r²SCAN single point with electric field gradients (12 atoms, 10×10×10 k-mesh): 5 s on 16 vCPUs (AMD EPYC).", "r²SCAN single point with electric field gradients (12 atoms, 432 k-points): 7 s on 4 vCPUs (AMD EPYC).", "r²SCAN single point (12 atoms, 432 k-points): 25 s on 4 vCPUs (Intel Xeon).", "Together these used 3.5 vCPU-minutes."]}}